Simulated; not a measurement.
{"formula": "SnO", "space_group": "Pbcm", "property": "electric field gradients and quadrupole couplings", "method": {"name": "r²SCAN+rVV10", "program": "dft", "known_error": "In our tests on 74 crystals, 83 quadrupole couplings of various elements lay typically 10% from the measured ones, and within 25% four times in five, though small ones can be far off."}, "notes": ["The gradients are for atoms at rest. Vzz is the tensor's principal value of largest size. A coupling is the size of eQVzz/h, for the isotope's tabulated quadrupole moment Q (Stone, IAEA, INDC(NDS)-0833, 2021).", "Spin–orbit coupling is left out, which can move the gradients at and beside Sn. In our tests it moved some heavy elements' by next to nothing, and Bi's in Bi₂Se₃ by over half.", "The remaining notes are on the crystal's structure and ground state.", "The gap in r²SCAN+rVV10 is typically 20 to 30% too narrow, by our tests."], "caution": "The crystal's structure or ground state is in some doubt; see the notes after the results.", "structure": {"cell": {"a": 5.86, "b": 5.486, "c": 4.41}, "sites": [["Sn", "4d", 0.2262, 0.0174, 0.25], ["O", "4d", 0.1175, 0.3929, 0.25]], "relaxed_in": "r²SCAN+rVV10", "starting_structure": "a calculated one from the Open Quantum Materials Database"}, "values": {"sites": {"Sn": {"Vzz_1e21_V_per_m2": -25.6, "asymmetry": 0.2}, "O": {"Vzz_1e21_V_per_m2": 4.14, "asymmetry": 0.36, "Vzz_axis": "at 21° to its shortest bond (to Sn)", "isotope": "17O", "quadrupole_coupling_size_MHz": 2.56, "highest_NQR_line_MHz": 0.75}}}, "ground_state": {"method": "r²SCAN+rVV10", "program": "dft", "energy_above_hull_meV_per_atom": 90, "magnetic_order": "none"}, "notes_on_the_results": {"notes": ["By Löwdin's projections, O's p orbital along the axis of Vzz holds 1.59 electrons, and the two across it 1.71 each on average. These counts move charge from anions to cations, so they compare only between sites with like neighbours, and to about 0.03 electron. In our tests an imbalance of under 0.2 electron followed the gradient poorly.", "The remaining notes are on the crystal's structure and ground state.", "Another structure of this formula, a measured one (COD 1100021) in space group P4/nmm, lies 51 meV per atom below the crystal."]}, "run_times": {"this_property": ["r²SCAN+rVV10 single point with electric field gradients (8 atoms, 280 k-points): 10 s on 4 vCPUs (AMD EPYC).", "r²SCAN+rVV10 single point (8 atoms, 280 k-points): 13 s on 4 vCPUs (AMD EPYC).", "Together these used 92 vCPU-seconds."]}}